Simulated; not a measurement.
{"material": "amorphous La₀.₆Al₀.₄O₁.₅ on GaN", "family": "amorphous insulators on GaN and silicon carbide", "design": {"channel": "GaN", "host": "La", "guest": "Al", "share": 0.4, "nitrogen": 0}, "what": "one periodic stack of amorphous La₀.₆Al₀.₄O₁.₅ and GaN(0001), with two interfaces", "formula": "Al17Ga120La25H18N120O72", "method": "Quenched from the melt with the learned potential PET-MAD, and partly relaxed in r²SCAN with the channel's inner planes held. The barriers use this stack's line-up, HSE06 edges for the channel, and dielectric-dependent PBE0 edges for the vibrating glass. The channel is two mirrored halves, whose backs are capped with hydrogen and face each other across a gap.", "check_against_measurements": {"summary": "Barriers for holes were compared with 18 photoemission values from three groups, mostly of simple oxides on GaN. A change of insulator within one group's values was 0.63 eV off, against 1.03 eV for predicting no change, but among the metal oxides alone it was hardly better than predicting no change. Barriers for electrons failed the same check (1.6 eV off, no better than no change), and oxynitrides, the interface's own dipole and the other properties are unchecked.", "properties": {"barrier for holes": {"bar": "missed, with an error in a change of 0.63 eV, where 0.5 was allowed and predicting no change gives 1.03", "least_change_taken_as_resolved": "0.65 eV"}}, "failed": {"barrier for electrons": "an error in a change of 1.63 eV, against a bar of 0.50 and 1.60 for predicting no change"}}, "known_limit": "Against 12 measured cases on GaN and SiC, ten of this method's conduction edges were within about 0.8 eV, as often high as low. MgO's was about 3 eV too low, and that of an oxide of Al and Ti 1.5 eV too high. So a change in the barrier for electrons between insulators was no better than predicting none.", "caveats": ["By our own rule, a cell is partly crystallised if its cations' strongest Bragg peak is over half a perfect crystal's. Glassy ones have 0.15 to 0.4 of it, and some lie between.", "The hybrid's gaps of these glasses can miss those of real films by about 2 eV either way. Silica's is 9.9 eV against a measured 8.9 (Afanas'ev and Stesmans, 2000), and MgO's barriers on GaN are 2.3 eV for holes and 0.1 for electrons, against a measured 1.2 and 2.8 (Supardan and colleagues, 2019)."], "against_photoemission": "This very pair wasn't compared. In the check's La₂O₃ on GaN, the barrier for holes is 0.97 eV below one group's measured value. This design may miss by another amount.", "quench_ps": 13.8, "partly_crystallised": false, "strongest_bragg_peak_of_the_cations": 0.269, "barriers_ev": {"electrons": 1.998, "holes": 0.816}, "r2scan_gap_at_one_k_point_ev": 2.328, "largest_force_left_ev_angstrom": 0.168, "structure_from_learned_potential": {"lattice_angstrom": [[9.567, 5.524, 0.0], [-9.567, 5.524, 0.0], [0.0, 0.0, 46.557]], "sites_fractional": [["Ga", 0.0015, 0.5005, 0.603], ["Ga", 0.169, 0.8352, 0.6051], ["Ga", 0.9996, 0.0021, 0.6034], ["Ga", 0.1649, 0.3319, 0.6023], ["Ga", 0.3359, 0.6681, 0.6031], ["Ga", 0.3322, 0.1656, 0.5985], ["Ga", 0.4994, 0.496, 0.5985], ["Ga", 0.6682, 0.829, 0.6032], ["Ga", 0.5023, 0.0058, 0.6035], ["Ga", 0.6699, 0.336, 0.6016], ["Ga", 0.8322, 0.6596, 0.6024], ["Ga", 0.8287, 0.1622, 0.6048], ["N", 0.1698, 0.6693, 0.5902], ["N", 0.3336, 0.9978, 0.5888], ["N", 0.1645, 0.1658, 0.5879], ["N", 0.3314, 0.5, 0.5883], ["N", 0.5031, 0.8373, 0.5904], ["N", 0.5021, 0.3313, 0.5874], ["N", 0.6679, 0.6641, 0.5882], ["N", 0.8307, 0.9981, 0.5897], ["N", 0.6675, 0.1673, 0.589], ["N", 0.8364, 0.4987, 0.5876], ["N", 0.0008, 0.8328, 0.5908], ["N", 0.9968, 0.3297, 0.5903], ["Ga", 0.1671, 0.6673, 0.5475], ["Ga", 0.3332, 0.9984, 0.5467], ["Ga", 0.1654, 0.1663, 0.5463], ["Ga", 0.3321, 0.5, 0.5464], ["Ga", 0.5006, 0.8342, 0.5475], ["Ga", 0.501, 0.333, 0.5456], ["Ga", 0.6678, 0.6673, 0.5463], ["Ga", 0.8329, 0.0001, 0.5474], ["Ga", 0.6671, 0.1665, 0.547], ["Ga", 0.834, 0.5, 0.5464], ["Ga", 0.0007, 0.8335, 0.5478], ["Ga", 0.9989, 0.3325, 0.5475], ["N", 0.0, 0.5, 0.5331], ["N", 0.1667, 0.8333, 0.5331], ["N", 0.0, 0.0, 0.5331], ["N", 0.1667, 0.3333, 0.5331], ["N", 0.3333, 0.6667, 0.5331], ["N", 0.3333, 0.1667, 0.5331], ["N", 0.5, 0.5, 0.5331], ["N", 0.6667, 0.8333, 0.5331], ["N", 0.5, 0.0, 0.5331], ["N", 0.6667, 0.3333, 0.5331], ["N", 0.8333, 0.6667, 0.5331], ["N", 0.8333, 0.1667, 0.5331], ["Ga", 0.0, 0.5, 0.4911], ["Ga", 0.1667, 0.8333, 0.4911], ["Ga", 0.0, 0.0, 0.4911], ["Ga", 0.1667, 0.3333, 0.4911], ["Ga", 0.3333, 0.6667, 0.4911], ["Ga", 0.3333, 0.1667, 0.4911], ["Ga", 0.5, 0.5, 0.4911], ["Ga", 0.6667, 0.8333, 0.4911], ["Ga", 0.5, 0.0, 0.4911], ["Ga", 0.6667, 0.3333, 0.4911], ["Ga", 0.8333, 0.6667, 0.4911], ["Ga", 0.8333, 0.1667, 0.4911], ["N", 0.1667, 0.6667, 0.4773], ["N", 0.3333, 1.0, 0.4773], ["N", 0.1667, 0.1667, 0.4773], ["N", 0.3333, 0.5, 0.4773], ["N", 0.5, 0.8333, 0.4773], ["N", 0.5, 0.3333, 0.4773], ["N", 0.6667, 0.6667, 0.4773], ["N", 0.8333, 1.0, 0.4773], ["N", 0.6667, 0.1667, 0.4773], ["N", 0.8333, 0.5, 0.4773], ["N", 0.0, 0.8333, 0.4773], ["N", 1.0, 0.3333, 0.4773], ["Ga", 0.1667, 0.6667, 0.4353], ["Ga", 0.3333, 1.0, 0.4353], ["Ga", 0.1667, 0.1667, 0.4353], ["Ga", 0.3333, 0.5, 0.4353], ["Ga", 0.5, 0.8333, 0.4353], ["Ga", 0.5, 0.3333, 0.4353], ["Ga", 0.6667, 0.6667, 0.4353], ["Ga", 0.8333, 1.0, 0.4353], ["Ga", 0.6667, 0.1667, 0.4353], ["Ga", 0.8333, 0.5, 0.4353], ["Ga", 0.0, 0.8333, 0.4353], ["Ga", 1.0, 0.3333, 0.4353], ["N", 0.0, 0.5, 0.4215], ["N", 0.1667, 0.8333, 0.4215], ["N", 0.0, 0.0, 0.4215], ["N", 0.1667, 0.3333, 0.4215], ["N", 0.3333, 0.6667, 0.4215], ["N", 0.3333, 0.1667, 0.4215], ["N", 0.5, 0.5, 0.4215], ["N", 0.6667, 0.8333, 0.4215], ["N", 0.5, 0.0, 0.4215], ["N", 0.6667, 0.3333, 0.4215], ["N", 0.8333, 0.6667, 0.4215], ["N", 0.8333, 0.1667, 0.4215], ["Ga", 0.0, 0.5, 0.3795], ["Ga", 0.1667, 0.8333, 0.3795], ["Ga", 0.0, 0.0, 0.3795], ["Ga", 0.1667, 0.3333, 0.3795], ["Ga", 0.3333, 0.6667, 0.3795], ["Ga", 0.3333, 0.1667, 0.3795], ["Ga", 0.5, 0.5, 0.3795], ["Ga", 0.6667, 0.8333, 0.3795], ["Ga", 0.5, 0.0, 0.3795], ["Ga", 0.6667, 0.3333, 0.3795], ["Ga", 0.8333, 0.6667, 0.3795], ["Ga", 0.8333, 0.1667, 0.3795], ["N", 0.1667, 0.6667, 0.3658], ["N", 0.3333, 1.0, 0.3658], ["N", 0.1667, 0.1667, 0.3658], ["N", 0.3333, 0.5, 0.3658], ["N", 0.5, 0.8333, 0.3658], ["N", 0.5, 0.3333, 0.3658], ["N", 0.6667, 0.6667, 0.3658], ["N", 0.8333, 1.0, 0.3658], ["N", 0.6667, 0.1667, 0.3658], ["N", 0.8333, 0.5, 0.3658], ["N", 0.0, 0.8333, 0.3658], ["N", 1.0, 0.3333, 0.3658], ["H", 0.3333, 1.0, 0.3439], ["H", 0.1667, 0.1667, 0.3439], ["H", 0.3333, 0.5, 0.3439], ["H", 0.5, 0.8333, 0.3439], ["H", 0.6667, 0.6667, 0.3439], ["H", 0.6667, 0.1667, 0.3439], ["H", 0.8333, 0.5, 0.3439], ["H", 0.0, 0.8333, 0.3439], ["H", 1.0, 0.3333, 0.3439], ["Ga", 0.9803, 0.4759, 0.0003], ["Ga", 0.1768, 0.8412, 0.0013], ["Ga", 0.0086, 0.0013, 0.9956], ["Ga", 0.1623, 0.3273, 0.9973], ["Ga", 0.3284, 0.6618, 0.9985], ["Ga", 0.3507, 0.1692, 0.9994], ["Ga", 0.4953, 0.5014, 0.0015], ["Ga", 0.6716, 0.83, 0.9983], ["Ga", 0.5183, 0.0091, 0.0009], ["Ga", 0.665, 0.3371, 0.0141], ["Ga", 0.8452, 0.672, 0.9994], ["Ga", 0.8138, 0.1538, 0.0008], ["N", 0.1557, 0.6565, 0.0117], ["N", 0.3472, 0.0027, 0.0148], ["N", 0.1764, 0.1661, 0.0112], ["N", 0.3256, 0.4964, 0.0137], ["N", 0.5013, 0.8303, 0.0121], ["N", 0.4988, 0.3392, 0.0163], ["N", 0.6716, 0.665, 0.0133], ["N", 0.8373, 0.9978, 0.0118], ["N", 0.6677, 0.1728, 0.0185], ["N", 0.8339, 0.5032, 0.0161], ["N", 0.0074, 0.8397, 0.0136], ["N", 0.9909, 0.3175, 0.0136], ["Ga", 0.1656, 0.6654, 0.0548], ["Ga", 0.3353, 0.0007, 0.0562], ["Ga", 0.1671, 0.1662, 0.0541], ["Ga", 0.331, 0.4993, 0.0555], ["Ga", 0.4999, 0.8319, 0.055], ["Ga", 0.4955, 0.3337, 0.0581], ["Ga", 0.6679, 0.6669, 0.0553], ["Ga", 0.8348, 0.9991, 0.0548], ["Ga", 0.6669, 0.1641, 0.0592], ["Ga", 0.8377, 0.5047, 0.0579], ["Ga", 0.0013, 0.8355, 0.0554], ["Ga", 0.9994, 0.3311, 0.0555], ["N", 0.0, 0.5, 0.0695], ["N", 0.1667, 0.8333, 0.0695], ["N", 0.0, 0.0, 0.0695], ["N", 0.1667, 0.3333, 0.0695], ["N", 0.3333, 0.6667, 0.0695], ["N", 0.3333, 0.1667, 0.0695], ["N", 0.5, 0.5, 0.0695], ["N", 0.6667, 0.8333, 0.0695], ["N", 0.5, 0.0, 0.0695], ["N", 0.6667, 0.3333, 0.0695], ["N", 0.8333, 0.6667, 0.0695], ["N", 0.8333, 0.1667, 0.0695], ["Ga", 0.0, 0.5, 0.1116], ["Ga", 0.1667, 0.8333, 0.1116], ["Ga", 0.0, 0.0, 0.1116], ["Ga", 0.1667, 0.3333, 0.1116], ["Ga", 0.3333, 0.6667, 0.1116], ["Ga", 0.3333, 0.1667, 0.1116], ["Ga", 0.5, 0.5, 0.1116], ["Ga", 0.6667, 0.8333, 0.1116], ["Ga", 0.5, 0.0, 0.1116], ["Ga", 0.6667, 0.3333, 0.1116], ["Ga", 0.8333, 0.6667, 0.1116], ["Ga", 0.8333, 0.1667, 0.1116], ["N", 0.1667, 0.6667, 0.1253], ["N", 0.3333, 1.0, 0.1253], ["N", 0.1667, 0.1667, 0.1253], ["N", 0.3333, 0.5, 0.1253], ["N", 0.5, 0.8333, 0.1253], ["N", 0.5, 0.3333, 0.1253], ["N", 0.6667, 0.6667, 0.1253], ["N", 0.8333, 1.0, 0.1253], ["N", 0.6667, 0.1667, 0.1253], ["N", 0.8333, 0.5, 0.1253], ["N", 0.0, 0.8333, 0.1253], ["N", 1.0, 0.3333, 0.1253], ["Ga", 0.1667, 0.6667, 0.1674], ["Ga", 0.3333, 1.0, 0.1674], ["Ga", 0.1667, 0.1667, 0.1674], ["Ga", 0.3333, 0.5, 0.1674], ["Ga", 0.5, 0.8333, 0.1674], ["Ga", 0.5, 0.3333, 0.1674], ["Ga", 0.6667, 0.6667, 0.1674], ["Ga", 0.8333, 1.0, 0.1674], ["Ga", 0.6667, 0.1667, 0.1674], ["Ga", 0.8333, 0.5, 0.1674], ["Ga", 0.0, 0.8333, 0.1674], ["Ga", 1.0, 0.3333, 0.1674], ["N", 0.0, 0.5, 0.1811], ["N", 0.1667, 0.8333, 0.1811], ["N", 0.0, 0.0, 0.1811], ["N", 0.1667, 0.3333, 0.1811], ["N", 0.3333, 0.6667, 0.1811], ["N", 0.3333, 0.1667, 0.1811], ["N", 0.5, 0.5, 0.1811], ["N", 0.6667, 0.8333, 0.1811], ["N", 0.5, 0.0, 0.1811], ["N", 0.6667, 0.3333, 0.1811], ["N", 0.8333, 0.6667, 0.1811], ["N", 0.8333, 0.1667, 0.1811], ["Ga", 0.0, 0.5, 0.2231], ["Ga", 0.1667, 0.8333, 0.2231], ["Ga", 0.0, 0.0, 0.2231], ["Ga", 0.1667, 0.3333, 0.2231], ["Ga", 0.3333, 0.6667, 0.2231], ["Ga", 0.3333, 0.1667, 0.2231], ["Ga", 0.5, 0.5, 0.2231], ["Ga", 0.6667, 0.8333, 0.2231], ["Ga", 0.5, 0.0, 0.2231], ["Ga", 0.6667, 0.3333, 0.2231], ["Ga", 0.8333, 0.6667, 0.2231], ["Ga", 0.8333, 0.1667, 0.2231], ["N", 0.1667, 0.6667, 0.2369], ["N", 0.3333, 1.0, 0.2369], ["N", 0.1667, 0.1667, 0.2369], ["N", 0.3333, 0.5, 0.2369], ["N", 0.5, 0.8333, 0.2369], ["N", 0.5, 0.3333, 0.2369], ["N", 0.6667, 0.6667, 0.2369], ["N", 0.8333, 1.0, 0.2369], ["N", 0.6667, 0.1667, 0.2369], ["N", 0.8333, 0.5, 0.2369], ["N", 0.0, 0.8333, 0.2369], ["N", 1.0, 0.3333, 0.2369], ["H", 0.3333, 1.0, 0.2588], ["H", 0.1667, 0.1667, 0.2588], ["H", 0.3333, 0.5, 0.2588], ["H", 0.5, 0.8333, 0.2588], ["H", 0.6667, 0.6667, 0.2588], ["H", 0.6667, 0.1667, 0.2588], ["H", 0.8333, 0.5, 0.2588], ["H", 0.0, 0.8333, 0.2588], ["H", 1.0, 0.3333, 0.2588], ["La", 0.0953, 0.6483, 0.945], ["La", 0.3454, 0.5302, 0.818], ["O", 0.8245, 0.6286, 0.6414], ["O", 0.9412, 0.6242, 0.6898], ["La", 0.6189, 0.9898, 0.7911], ["O", 0.6507, 0.7812, 0.6425], ["O", 0.4919, 0.6291, 0.6905], ["O", 0.3274, 0.3318, 0.6896], ["La", 0.1629, 0.2032, 0.8658], ["La", 0.1809, 0.6595, 0.6778], ["La", 0.7349, 0.8996, 0.8654], ["O", 0.0967, 0.3468, 0.8324], ["La", 0.3284, 0.7128, 0.7514], ["Al", 0.2288, 0.7982, 0.8864], ["Al", 0.7759, 0.2694, 0.7194], ["O", 0.1039, 0.9795, 0.8479], ["O", 0.4745, 0.4743, 0.6389], ["O", 0.6448, 0.3155, 0.9026], ["La", 0.5763, 0.8983, 0.6793], ["O", 0.6012, 0.9135, 0.7388], ["O", 0.2037, 0.5355, 0.7824], ["O", 0.1282, 0.3167, 0.9588], ["O", 0.8625, 0.2209, 0.7909], ["O", 0.914, 0.0485, 0.8293], ["Al", 0.9238, 0.212, 0.8248], ["O", 0.8327, 0.2479, 0.8516], ["O", 0.0976, 0.8106, 0.9077], ["O", 0.603, 0.4353, 0.7737], ["O", 0.7961, 0.144, 0.645], ["O", 0.6634, 0.0618, 0.97], ["La", 0.9237, 0.1529, 0.9301], ["O", 0.6819, 0.5705, 0.9249], ["Al", 0.4888, 0.3142, 0.8208], ["O", 0.1369, 0.2194, 0.7284], ["O", 0.8274, 0.7684, 0.815], ["O", 0.8691, 0.1763, 0.7241], ["O", 0.5053, 0.0472, 0.6443], ["O", 0.3481, 0.0938, 0.6917], ["O", 0.5087, 0.6753, 0.9133], ["Al", 0.3599, 0.4852, 0.7098], ["O", 0.2158, 0.5129, 0.7138], ["La", 0.0652, 0.336, 0.7547], ["Al", 0.7816, 0.9927, 0.7311], ["Al", 0.425, 0.3475, 0.7631], ["O", 0.1281, 0.732, 0.7353], ["O", 0.6764, 0.8023, 0.9588], ["O", 0.371, 0.8336, 0.701], ["La", 0.0469, 0.9135, 0.7467], ["O", 0.5919, 0.9572, 0.8399], ["O", 0.4373, 0.1853, 0.9638], ["La", 0.6801, 0.3811, 0.9468], ["La", 0.5331, 0.4531, 0.883], ["O", 0.7987, 0.9396, 0.6962], ["O", 0.3874, 0.9228, 0.7789], ["Al", 0.9531, 0.6052, 0.7278], ["O", 0.005, 0.5157, 0.6423], ["O", 0.4225, 0.4882, 0.7449], ["O", 0.6044, 0.4888, 0.8331], ["Al", 0.8514, 0.4958, 0.6598], ["La", 0.2808, 0.9668, 0.8218], ["Al", 0.2518, 0.1682, 0.7101], ["La", 0.6719, 0.6809, 0.7673], ["O", 0.7638, 0.6933, 0.8719], ["O", 0.3446, 0.4672, 0.8657], ["O", 0.2029, 0.8667, 0.6452], ["O", 0.3166, 0.6628, 0.9589], ["O", 0.8785, 0.5379, 0.8347], ["O", 0.0863, 0.0106, 0.6991], ["La", 0.6015, 0.1421, 0.8677], ["La", 0.5106, 0.8793, 0.9331], ["O", 0.3342, 0.1732, 0.6388], ["O", 0.1885, 0.6297, 0.9006], ["O", 0.8209, 0.3527, 0.6846], ["O", 0.1033, 0.9588, 0.7928], ["O", 0.1772, 0.3185, 0.642], ["O", 0.6932, 0.3468, 0.6411], ["La", 0.4511, 0.0486, 0.7311], ["O", 0.861, 0.6783, 0.7446], ["O", 0.8894, 0.6615, 0.9619], ["O", 0.9103, 0.4182, 0.9627], ["O", 0.4783, 0.4905, 0.9625], ["Al", 0.7844, 0.6262, 0.8386], ["O", 0.6872, 0.0188, 0.902], ["La", 0.2696, 0.4659, 0.9215], ["O", 0.9048, 0.4347, 0.7397], ["Al", 0.3308, 0.3196, 0.6522], ["O", 0.659, 0.2145, 0.7499], ["O", 0.2203, 0.8716, 0.963], ["O", 0.3623, 0.6682, 0.6432], ["Al", 0.981, 0.9353, 0.8196], ["O", 0.8443, 0.9279, 0.758], ["Al", 0.3409, 0.0334, 0.6569], ["La", 0.7715, 0.3831, 0.7871], ["O", 0.631, 0.1224, 0.6953], ["O", 0.9422, 0.0123, 0.8965], ["Al", 0.6894, 0.2077, 0.6611], ["O", 0.3591, 0.3263, 0.7993], ["O", 0.3812, 0.948, 0.9006], ["O", 0.9829, 0.0093, 0.6425], ["O", 0.4007, 0.2198, 0.8526], ["Al", 0.4951, 0.6292, 0.6532], ["La", 0.9954, 0.1728, 0.6778], ["La", 0.0232, 0.478, 0.8615], ["O", 0.3029, 0.2668, 0.9084], ["Al", 0.5864, 0.637, 0.9422], ["O", 0.0551, 0.3226, 0.8981], ["La", 0.9007, 0.8205, 0.6716], ["La", 0.892, 0.7982, 0.9193], ["O", 0.016, 0.0009, 0.9557], ["La", 0.2608, 0.0584, 0.9307], ["O", 0.5674, 0.2094, 0.8134], ["O", 0.349, 0.19, 0.7435], ["O", 0.5145, 0.7303, 0.7912], ["O", 0.2177, 0.7724, 0.8496]]}, "structure_after_r2scan": {"lattice_angstrom": [[9.567, 5.524, 0.0], [-9.567, 5.524, 0.0], [0.0, 0.0, 46.557]], "sites_fractional": [["Ga", 0.0016, 0.5005, 0.6025], ["Ga", 0.1694, 0.8363, 0.6047], ["Ga", 0.9986, 0.0004, 0.6042], ["Ga", 0.1665, 0.3321, 0.6031], ["Ga", 0.3352, 0.6686, 0.6023], ["Ga", 0.3327, 0.1662, 0.5985], ["Ga", 0.5007, 0.4986, 0.5984], ["Ga", 0.6671, 0.8292, 0.6041], ["Ga", 0.5022, 0.0066, 0.6035], ["Ga", 0.6697, 0.3369, 0.6013], ["Ga", 0.8328, 0.6611, 0.6027], ["Ga", 0.8278, 0.1628, 0.6044], ["N", 0.1693, 0.67, 0.5895], ["N", 0.3344, 0.9991, 0.5884], ["N", 0.1638, 0.1651, 0.5882], ["N", 0.3313, 0.5, 0.588], ["N", 0.5035, 0.8385, 0.5902], ["N", 0.5022, 0.3329, 0.5872], ["N", 0.6689, 0.6663, 0.5882], ["N", 0.8302, 0.9979, 0.5899], ["N", 0.667, 0.168, 0.5886], ["N", 0.8363, 0.4998, 0.5874], ["N", 0.001, 0.8332, 0.5904], ["N", 0.9982, 0.3295, 0.5902], ["Ga", 0.167, 0.6676, 0.5474], ["Ga", 0.3335, 0.9986, 0.5467], ["Ga", 0.165, 0.1662, 0.5467], ["Ga", 0.3319, 0.4998, 0.5465], ["Ga", 0.5011, 0.8347, 0.5477], ["Ga", 0.5011, 0.3333, 0.5458], ["Ga", 0.6682, 0.6678, 0.5466], ["Ga", 0.8328, 0.9998, 0.5478], ["Ga", 0.6669, 0.1665, 0.5471], ["Ga", 0.834, 0.5004, 0.5464], ["Ga", 0.0006, 0.8336, 0.5479], ["Ga", 0.9993, 0.3324, 0.5477], ["N", 0.0, 0.5, 0.5331], ["N", 0.1667, 0.8333, 0.5331], ["N", 0.0, 0.0, 0.5331], ["N", 0.1667, 0.3333, 0.5331], ["N", 0.3333, 0.6667, 0.5331], ["N", 0.3333, 0.1667, 0.5331], ["N", 0.5, 0.5, 0.5331], ["N", 0.6667, 0.8333, 0.5331], ["N", 0.5, 0.0, 0.5331], ["N", 0.6667, 0.3333, 0.5331], ["N", 0.8333, 0.6667, 0.5331], ["N", 0.8333, 0.1667, 0.5331], ["Ga", 0.0, 0.5, 0.4911], ["Ga", 0.1667, 0.8333, 0.4911], ["Ga", 0.0, 0.0, 0.4911], ["Ga", 0.1667, 0.3333, 0.4911], ["Ga", 0.3333, 0.6667, 0.4911], ["Ga", 0.3333, 0.1667, 0.4911], ["Ga", 0.5, 0.5, 0.4911], ["Ga", 0.6667, 0.8333, 0.4911], ["Ga", 0.5, 0.0, 0.4911], ["Ga", 0.6667, 0.3333, 0.4911], ["Ga", 0.8333, 0.6667, 0.4911], ["Ga", 0.8333, 0.1667, 0.4911], ["N", 0.1667, 0.6667, 0.4773], ["N", 0.3333, 1.0, 0.4773], ["N", 0.1667, 0.1667, 0.4773], ["N", 0.3333, 0.5, 0.4773], ["N", 0.5, 0.8333, 0.4773], ["N", 0.5, 0.3333, 0.4773], ["N", 0.6667, 0.6667, 0.4773], ["N", 0.8333, 1.0, 0.4773], ["N", 0.6667, 0.1667, 0.4773], ["N", 0.8333, 0.5, 0.4773], ["N", 0.0, 0.8333, 0.4773], ["N", 1.0, 0.3333, 0.4773], ["Ga", 0.1667, 0.6667, 0.4353], ["Ga", 0.3333, 1.0, 0.4353], ["Ga", 0.1667, 0.1667, 0.4353], ["Ga", 0.3333, 0.5, 0.4353], ["Ga", 0.5, 0.8333, 0.4353], ["Ga", 0.5, 0.3333, 0.4353], ["Ga", 0.6667, 0.6667, 0.4353], ["Ga", 0.8333, 1.0, 0.4353], ["Ga", 0.6667, 0.1667, 0.4353], ["Ga", 0.8333, 0.5, 0.4353], ["Ga", 0.0, 0.8333, 0.4353], ["Ga", 1.0, 0.3333, 0.4353], ["N", 0.0, 0.5, 0.4215], ["N", 0.1667, 0.8333, 0.4215], ["N", 0.0, 0.0, 0.4215], ["N", 0.1667, 0.3333, 0.4215], ["N", 0.3333, 0.6667, 0.4215], ["N", 0.3333, 0.1667, 0.4215], ["N", 0.5, 0.5, 0.4215], ["N", 0.6667, 0.8333, 0.4215], ["N", 0.5, 0.0, 0.4215], ["N", 0.6667, 0.3333, 0.4215], ["N", 0.8333, 0.6667, 0.4215], ["N", 0.8333, 0.1667, 0.4215], ["Ga", 0.0, 0.5, 0.3795], ["Ga", 0.1667, 0.8333, 0.3795], ["Ga", 0.0, 0.0, 0.3795], ["Ga", 0.1667, 0.3333, 0.3795], ["Ga", 0.3333, 0.6667, 0.3795], ["Ga", 0.3333, 0.1667, 0.3795], ["Ga", 0.5, 0.5, 0.3795], ["Ga", 0.6667, 0.8333, 0.3795], ["Ga", 0.5, 0.0, 0.3795], ["Ga", 0.6667, 0.3333, 0.3795], ["Ga", 0.8333, 0.6667, 0.3795], ["Ga", 0.8333, 0.1667, 0.3795], ["N", 0.1667, 0.6667, 0.3658], ["N", 0.3333, 1.0, 0.3658], ["N", 0.1667, 0.1667, 0.3658], ["N", 0.3333, 0.5, 0.3658], ["N", 0.5, 0.8333, 0.3658], ["N", 0.5, 0.3333, 0.3658], ["N", 0.6667, 0.6667, 0.3658], ["N", 0.8333, 1.0, 0.3658], ["N", 0.6667, 0.1667, 0.3658], ["N", 0.8333, 0.5, 0.3658], ["N", 0.0, 0.8333, 0.3658], ["N", 1.0, 0.3333, 0.3658], ["H", 0.3333, 1.0, 0.3439], ["H", 0.1667, 0.1667, 0.3439], ["H", 0.3333, 0.5, 0.3439], ["H", 0.5, 0.8333, 0.3439], ["H", 0.6667, 0.6667, 0.3439], ["H", 0.6667, 0.1667, 0.3439], ["H", 0.8333, 0.5, 0.3439], ["H", 0.0, 0.8333, 0.3439], ["H", 1.0, 0.3333, 0.3439], ["Ga", 0.9783, 0.4761, 0.9997], ["Ga", 0.1759, 0.8432, 0.0008], ["Ga", 0.0062, 0.0025, 0.995], ["Ga", 0.1603, 0.3286, 0.9967], ["Ga", 0.3263, 0.663, 0.998], ["Ga", 0.3486, 0.1701, 0.9991], ["Ga", 0.4949, 0.5026, 0.0012], ["Ga", 0.6693, 0.8314, 0.9979], ["Ga", 0.5165, 0.0094, 0.0005], ["Ga", 0.6646, 0.3371, 0.0134], ["Ga", 0.8433, 0.6732, 0.9992], ["Ga", 0.812, 0.1541, 0.0003], ["N", 0.1543, 0.658, 0.0116], ["N", 0.3462, 0.0042, 0.0146], ["N", 0.1746, 0.1673, 0.011], ["N", 0.3251, 0.4976, 0.0133], ["N", 0.4996, 0.8309, 0.0122], ["N", 0.4986, 0.3398, 0.0161], ["N", 0.6705, 0.6667, 0.0133], ["N", 0.8354, 0.9984, 0.0118], ["N", 0.6663, 0.1726, 0.0184], ["N", 0.8327, 0.5041, 0.016], ["N", 0.0063, 0.841, 0.0134], ["N", 0.9893, 0.3185, 0.0135], ["Ga", 0.1652, 0.6655, 0.0544], ["Ga", 0.3353, 0.0007, 0.0559], ["Ga", 0.1668, 0.1664, 0.0538], ["Ga", 0.3307, 0.4995, 0.0551], ["Ga", 0.4997, 0.8319, 0.0547], ["Ga", 0.4956, 0.3338, 0.0577], ["Ga", 0.6678, 0.6672, 0.0551], ["Ga", 0.8345, 0.9991, 0.0545], ["Ga", 0.6668, 0.1643, 0.059], ["Ga", 0.8375, 0.5048, 0.0576], ["Ga", 0.0011, 0.8357, 0.055], ["Ga", 0.9992, 0.3311, 0.0552], ["N", 0.0, 0.5, 0.0695], ["N", 0.1667, 0.8333, 0.0695], ["N", 0.0, 0.0, 0.0695], ["N", 0.1667, 0.3333, 0.0695], ["N", 0.3333, 0.6667, 0.0695], ["N", 0.3333, 0.1667, 0.0695], ["N", 0.5, 0.5, 0.0695], ["N", 0.6667, 0.8333, 0.0695], ["N", 0.5, 0.0, 0.0695], ["N", 0.6667, 0.3333, 0.0695], ["N", 0.8333, 0.6667, 0.0695], ["N", 0.8333, 0.1667, 0.0695], ["Ga", 0.0, 0.5, 0.1116], ["Ga", 0.1667, 0.8333, 0.1116], ["Ga", 0.0, 0.0, 0.1116], ["Ga", 0.1667, 0.3333, 0.1116], ["Ga", 0.3333, 0.6667, 0.1116], ["Ga", 0.3333, 0.1667, 0.1116], ["Ga", 0.5, 0.5, 0.1116], ["Ga", 0.6667, 0.8333, 0.1116], ["Ga", 0.5, 0.0, 0.1116], ["Ga", 0.6667, 0.3333, 0.1116], ["Ga", 0.8333, 0.6667, 0.1116], ["Ga", 0.8333, 0.1667, 0.1116], ["N", 0.1667, 0.6667, 0.1253], ["N", 0.3333, 1.0, 0.1253], ["N", 0.1667, 0.1667, 0.1253], ["N", 0.3333, 0.5, 0.1253], ["N", 0.5, 0.8333, 0.1253], ["N", 0.5, 0.3333, 0.1253], ["N", 0.6667, 0.6667, 0.1253], ["N", 0.8333, 1.0, 0.1253], ["N", 0.6667, 0.1667, 0.1253], ["N", 0.8333, 0.5, 0.1253], ["N", 0.0, 0.8333, 0.1253], ["N", 1.0, 0.3333, 0.1253], ["Ga", 0.1667, 0.6667, 0.1674], ["Ga", 0.3333, 1.0, 0.1674], ["Ga", 0.1667, 0.1667, 0.1674], ["Ga", 0.3333, 0.5, 0.1674], ["Ga", 0.5, 0.8333, 0.1674], ["Ga", 0.5, 0.3333, 0.1674], ["Ga", 0.6667, 0.6667, 0.1674], ["Ga", 0.8333, 1.0, 0.1674], ["Ga", 0.6667, 0.1667, 0.1674], ["Ga", 0.8333, 0.5, 0.1674], ["Ga", 0.0, 0.8333, 0.1674], ["Ga", 1.0, 0.3333, 0.1674], ["N", 0.0, 0.5, 0.1811], ["N", 0.1667, 0.8333, 0.1811], ["N", 0.0, 0.0, 0.1811], ["N", 0.1667, 0.3333, 0.1811], ["N", 0.3333, 0.6667, 0.1811], ["N", 0.3333, 0.1667, 0.1811], ["N", 0.5, 0.5, 0.1811], ["N", 0.6667, 0.8333, 0.1811], ["N", 0.5, 0.0, 0.1811], ["N", 0.6667, 0.3333, 0.1811], ["N", 0.8333, 0.6667, 0.1811], ["N", 0.8333, 0.1667, 0.1811], ["Ga", 0.0, 0.5, 0.2231], ["Ga", 0.1667, 0.8333, 0.2231], ["Ga", 0.0, 0.0, 0.2231], ["Ga", 0.1667, 0.3333, 0.2231], ["Ga", 0.3333, 0.6667, 0.2231], ["Ga", 0.3333, 0.1667, 0.2231], ["Ga", 0.5, 0.5, 0.2231], ["Ga", 0.6667, 0.8333, 0.2231], ["Ga", 0.5, 0.0, 0.2231], ["Ga", 0.6667, 0.3333, 0.2231], ["Ga", 0.8333, 0.6667, 0.2231], ["Ga", 0.8333, 0.1667, 0.2231], ["N", 0.1667, 0.6667, 0.2369], ["N", 0.3333, 1.0, 0.2369], ["N", 0.1667, 0.1667, 0.2369], ["N", 0.3333, 0.5, 0.2369], ["N", 0.5, 0.8333, 0.2369], ["N", 0.5, 0.3333, 0.2369], ["N", 0.6667, 0.6667, 0.2369], ["N", 0.8333, 1.0, 0.2369], ["N", 0.6667, 0.1667, 0.2369], ["N", 0.8333, 0.5, 0.2369], ["N", 0.0, 0.8333, 0.2369], ["N", 1.0, 0.3333, 0.2369], ["H", 0.3333, 1.0, 0.2588], ["H", 0.1667, 0.1667, 0.2588], ["H", 0.3333, 0.5, 0.2588], ["H", 0.5, 0.8333, 0.2588], ["H", 0.6667, 0.6667, 0.2588], ["H", 0.6667, 0.1667, 0.2588], ["H", 0.8333, 0.5, 0.2588], ["H", 0.0, 0.8333, 0.2588], ["H", 1.0, 0.3333, 0.2588], ["La", 0.0891, 0.652, 0.9444], ["La", 0.344, 0.5313, 0.8157], ["O", 0.8273, 0.6326, 0.6416], ["O", 0.9501, 0.6271, 0.6881], ["La", 0.6152, 0.9953, 0.7909], ["O", 0.6434, 0.78, 0.6432], ["O", 0.4637, 0.6252, 0.6908], ["O", 0.3649, 0.3461, 0.6888], ["La", 0.1546, 0.2041, 0.8645], ["La", 0.1845, 0.665, 0.6767], ["La", 0.728, 0.9078, 0.8645], ["O", 0.0928, 0.3425, 0.8309], ["La", 0.3266, 0.7198, 0.751], ["Al", 0.2211, 0.8018, 0.886], ["Al", 0.7716, 0.2725, 0.7191], ["O", 0.0915, 0.9787, 0.8472], ["O", 0.4775, 0.4808, 0.6382], ["O", 0.6282, 0.3187, 0.9031], ["La", 0.5698, 0.8969, 0.681], ["O", 0.6005, 0.9152, 0.7384], ["O", 0.195, 0.5418, 0.783], ["O", 0.1246, 0.3226, 0.9585], ["O", 0.8611, 0.2294, 0.7893], ["O", 0.9, 0.0463, 0.8273], ["Al", 0.9186, 0.2148, 0.8232], ["O", 0.828, 0.2545, 0.8493], ["O", 0.0899, 0.8133, 0.9071], ["O", 0.6037, 0.4474, 0.7698], ["O", 0.794, 0.1463, 0.6441], ["O", 0.6604, 0.0605, 0.9697], ["La", 0.9168, 0.161, 0.929], ["O", 0.6791, 0.5819, 0.9227], ["Al", 0.4805, 0.3123, 0.821], ["O", 0.167, 0.2885, 0.7179], ["O", 0.8263, 0.7665, 0.8117], ["O", 0.8695, 0.1822, 0.7237], ["O", 0.5055, 0.0486, 0.644], ["O", 0.3334, 0.0889, 0.6914], ["O", 0.5018, 0.6792, 0.9129], ["Al", 0.3289, 0.4684, 0.7106], ["O", 0.2083, 0.5364, 0.7152], ["La", 0.0613, 0.3531, 0.7535], ["Al", 0.7824, 0.9992, 0.7313], ["Al", 0.4224, 0.3574, 0.7622], ["O", 0.1157, 0.7391, 0.7379], ["O", 0.6711, 0.805, 0.9585], ["O", 0.365, 0.8461, 0.7015], ["La", 0.0499, 0.9166, 0.7466], ["O", 0.5805, 0.963, 0.8401], ["O", 0.4321, 0.188, 0.9635], ["La", 0.6704, 0.3942, 0.9465], ["La", 0.5281, 0.4621, 0.8816], ["O", 0.7931, 0.9416, 0.6964], ["O", 0.3849, 0.932, 0.7784], ["Al", 0.9475, 0.6123, 0.7263], ["O", 0.0051, 0.5133, 0.6413], ["O", 0.406, 0.4942, 0.746], ["O", 0.6009, 0.4874, 0.8321], ["Al", 0.8546, 0.4974, 0.6593], ["La", 0.274, 0.9665, 0.8215], ["Al", 0.2543, 0.184, 0.7083], ["La", 0.6674, 0.6908, 0.7639], ["O", 0.7547, 0.7022, 0.8695], ["O", 0.3375, 0.4734, 0.8646], ["O", 0.2061, 0.8692, 0.6442], ["O", 0.314, 0.6653, 0.9586], ["O", 0.8751, 0.543, 0.8344], ["O", 0.0793, 0.035, 0.7019], ["La", 0.5977, 0.1511, 0.8671], ["La", 0.5043, 0.8835, 0.9322], ["O", 0.3401, 0.1757, 0.6383], ["O", 0.1851, 0.6364, 0.9006], ["O", 0.8199, 0.3543, 0.684], ["O", 0.1036, 0.9705, 0.7926], ["O", 0.1839, 0.3185, 0.6427], ["O", 0.6947, 0.3491, 0.6405], ["La", 0.445, 0.0587, 0.7315], ["O", 0.85, 0.6955, 0.7349], ["O", 0.8799, 0.6625, 0.9612], ["O", 0.9069, 0.4221, 0.9624], ["O", 0.4872, 0.4929, 0.9621], ["Al", 0.7796, 0.6307, 0.8372], ["O", 0.681, 0.0267, 0.9019], ["La", 0.2622, 0.4702, 0.9202], ["O", 0.8954, 0.4419, 0.7393], ["Al", 0.3418, 0.3237, 0.6524], ["O", 0.656, 0.2158, 0.7495], ["O", 0.2168, 0.875, 0.9625], ["O", 0.3565, 0.6682, 0.6419], ["Al", 0.9732, 0.9366, 0.8181], ["O", 0.849, 0.9405, 0.7583], ["Al", 0.3411, 0.0341, 0.657], ["La", 0.7627, 0.3857, 0.7871], ["O", 0.6269, 0.1271, 0.6952], ["O", 0.9359, 0.0203, 0.8957], ["Al", 0.6876, 0.2093, 0.6608], ["O", 0.3588, 0.3283, 0.7985], ["O", 0.373, 0.9528, 0.8996], ["O", 0.9793, 0.9998, 0.6431], ["O", 0.3926, 0.2186, 0.8523], ["Al", 0.4859, 0.628, 0.654], ["La", 0.988, 0.174, 0.6768], ["La", 0.028, 0.4888, 0.8586], ["O", 0.2925, 0.2701, 0.9077], ["Al", 0.582, 0.6422, 0.9414], ["O", 0.0457, 0.3318, 0.8975], ["La", 0.8932, 0.8161, 0.6743], ["La", 0.8884, 0.8081, 0.9185], ["O", 0.0113, 0.0043, 0.9553], ["La", 0.2606, 0.0671, 0.9294], ["O", 0.5602, 0.2117, 0.8123], ["O", 0.3329, 0.1972, 0.743], ["O", 0.5137, 0.7364, 0.7908], ["O", 0.2051, 0.7692, 0.8495]]}, "definitions": "The barrier for holes is the channel's valence edge less the insulator's, and that for electrons is the insulator's conduction edge less the channel's. By our own rule, the glass's valence edge passes over one filled level for every 20 anions, which in oxides usually puts it 0.2 to 0.7 eV under the highest, and with nitrogen can put it further. Its conduction edge passes over up to as many empty levels that are spread over fewer than ten atoms.", "run_times": ["r²SCAN and HSE06 on the channel's crystal (4 atoms): 11 s on 16 vCPUs (Intel Xeon).", "melt, quench and vibrations of the glass with PET-MAD, 6 runs (100 atoms): 806 to 864 s each on 4 vCPUs (Intel Xeon).", "r²SCAN relaxation of the glass in the DFT code, 6 runs (100 atoms): 93 to 363 s each on 16 vCPUs (AMD EPYC, Intel Xeon).", "levels of the glass in the DFT code, once with HSE06 and twice with dielectric-dependent PBE0, 6 runs (100 atoms): 216 to 385 s each on 16 vCPUs (AMD EPYC).", "melt and quench of the insulator on the channel with PET-MAD, 10 runs (282 atoms): 1,189 to 6,987 s each on 16 vCPUs (AMD EPYC).", "r²SCAN relaxation of the stack in the DFT code, 10 runs (372 atoms): 440 to 746 s each on 16 vCPUs (AMD EPYC, Intel Xeon)."]}